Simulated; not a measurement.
{"film": "amorphous InGaZnO₄ of low density (4.75 g/cm³)", "defect": "one H in an oxygen vacancy", "method": "Plane-wave PAW DFT in VASP 6.6.1, with the potentials In_d, Ga_d_GW, Zn, O and H, at 450 eV, in a periodic amorphous cell of about 72 metal atoms, made self-consistent at the one k-point (¼, ¼, ¼). Each run begins with a rough one in PBEsol, which in a charged cell gives a BRMIX warning, as it starts from neutral atoms. Every run is a single point at a structure that r²SCAN relaxed in our DFT code, in a cell that a learned potential had quenched. A defect's structure is a minimum from a search about one site. It needn't be the lowest there, nor its charge the stable one. The cell has one defect for about 100 O, and a uniform background cancels any charge. Its O are matched to the perfect film's by the least movement, which also names any vacant site, and a distance from the defect is from the nearest of that site and its H. r²SCAN and LAK are meta-GGAs, and HSE06 is a screened hybrid. A hyperfine coupling, as ESR or ENDOR sees it, is between the cell's one unpaired electron and a nucleus, with the atoms at rest, scalar relativity and no spin–orbit coupling. It has an isotropic (Fermi contact) part and a dipolar one, and its principal values include both. The core's polarisation is included for O, and left out for the metals. The nuclear g-factors are 5.586 for ¹H, −0.758 for ¹⁷O, 1.231 for ¹¹⁵In, 1.344 for ⁶⁹Ga and 0.350 for ⁶⁷Zn, from PySCF's table. An atom's spin is that within its own sphere, so the atoms' spins add up to less than one, and H's small sphere holds only about 37% of a neutral H atom's. The spread is the share of the atoms over which the spin lies, by the participation ratio of their spins' sizes. The pattern's standard deviation is that in field of all the ESR lines together, resolved splittings included, from the couplings of all the cell's In, Ga and H, taken as those isotopes, over all directions, at a g of 2 and in a much greater field. It isn't one line's width, and where one nucleus gives most of it, ESR may see separate lines. In, Ga and Zn count as bonded to O within 2.65, 2.35 and 2.5 Å, and to H within 2.45, 2.2 and 2.25, and H to O within 1.3.", "film's_making": "The film is modelled by 8 cubic, periodic and stoichiometric cells of 168 atoms, with no surface and no hydrogen of their own. A learned potential cooled each from a melt, at 10 K/ps from 1,900 to 700 K, in a swollen box that it then released, which left it less dense, with wider voids. r²SCAN relaxed the cells to zero pressure, though a cube keeps a shear stress of about 1 GPa, and aged them: it put a vacancy (neutral, and +2) or a proton at each O, or a hydride beside each metal atom, relaxed, undid that and relaxed again, and kept any form that was over 0.04 eV lower with no O–O or metal–metal bond. A wider search can still find lower ones. A sputtered or ALD film isn't made so, and its structure may differ.", "known_errors": "Such a form is almost never the stable one, and many sites have none. Of about 2,100, 99% lay over the mean of the two neighbouring charges in HSE06, and a neutral H atom by 1.7 to 3.2 eV. In eight small radicals in r²SCAN, each element's largest principal values were on average within 3% of those of PySCF with all electrons. In another, whose spin lies in a p orbital of O, r²SCAN's isotropic part there was 50% too large, and HSE06's 4%. At a Zn with spin in its d shell, the core's term that is left out can exceed the isotropic coupling. In six defects' cells in r²SCAN, four k-points moved the largest isotropic coupling by at most 3%, though in three the gap closed, so a larger cell, which wasn't tried, might not hold the electron so. LAK's and HSE06's values are at r²SCAN's structure, and would differ at their own. No second code has repeated a film.", "lab_check": "Against the largest principal values at ten nuclei, of interstitial Zn in ZnSe, H in CaF₂, muonium in MgO and the radicals ZnH, GaO and InO, HSE06's median miss was 5%, with eight within 30%, which passes our bars of 15% and three quarters. r²SCAN's was 5%, and LAK's 6%. But the only Ga and In among them, in GaO and InO, were 46 and 68% too small in HSE06, 30 and 44% in r²SCAN, and 10 and 12% in LAK. We found no measured coupling of a vacancy, or in a film.", "series": "Hyperfine couplings: single H atoms in oxygen vacancies in amorphous InGaZnO₄ of low density (4.75 g/cm³)", "cell": {"name": "cell 4, site 97", "atoms_with_no_defect": "In24 Ga24 Zn24 O96", "side_Å": 13.71, "film's_density_g/cm³": 4.75}, "charge": "0", "hydrogen_is": "H on metal", "metals_about_the_vacant_site_in_the_perfect_film": "In2Zn", "atoms_within_4_Å_of_the_defect_or_described_below,_by_their_numbers_in_this_cell,_xyz_in_Å": "the vacant site: 0.48 0.94 0.08; H 167: 0.00 0.00 0.00; In 13: -1.30 -0.09 -1.31; Zn 55: -0.58 -0.90 1.52; In 18: 2.43 1.42 -0.56; Zn 71: 1.61 0.95 2.26; O 131: 1.35 -0.92 2.02; O 76: -2.55 0.02 0.57; O 89: 2.38 2.36 1.36; O 74: -0.04 -1.49 -2.38; O 151: -0.93 -2.71 0.91; O 127: 3.08 -0.66 -0.44; In 5: -0.14 -3.09 -1.08; O 145: -1.35 0.03 3.10; O 94: -1.85 1.42 -2.47; Zn 50: 2.67 -1.97 0.95; O 91: -2.78 -1.62 -1.56; Ga 42: -2.89 0.70 2.25; O 147: 1.64 -3.50 0.16; Ga 27: -3.76 -1.30 -0.06; Ga 28: 3.58 3.10 2.63; O 115: 4.16 2.38 -1.10", "electrons": "one more than O²⁻, OH⁻, H⁻ and H₂ need", "spin's_spread": {"r²SCAN": 0.02, "LAK": 0.02, "HSE06": 0.017}, "atom_with_the_most_spin_in_its_sphere": {"r²SCAN": "In 18", "LAK": "In 18", "HSE06": "In 18"}, "nuclei,_which_are_any_H_and_the_atoms_with_the_most_spin_or_contact_density": [{"nucleus": "¹H of atom 167", "neighbours_(and_how_many_O_each_metal_has)": "In at 1.84 Å (4 O), Zn at 1.85 Å (4 O); nearest O at 2.60 and 2.61 Å", "spin_in_s,_p_and_d": {"r²SCAN": "0.011 0.001 0.000", "LAK": "0.012 0.001 0.000", "HSE06": "0.009 0.001 0.000"}, "isotropic_coupling_MHz": {"r²SCAN": 44.7, "LAK": 50.1, "HSE06": 34.9}, "principal_values_MHz": {"r²SCAN": [40.6, 41.2, 52.4], "LAK": [46.1, 46.6, 57.6], "HSE06": [30.5, 31.1, 43.1]}}, {"nucleus": "¹¹⁵In of atom 18", "neighbours": "O at 2.05, 2.15 and 2.18 Å; nearest metal Zn at 2.98 Å", "from_the_defect_Å": 2.11, "in_the_perfect_film": "O at 2.02, 2.07, 2.08 and 2.10 Å; nearest metal Zn at 2.78 Å", "moved_from_there_Å": 0.26, "spin_in_s,_p_and_d": {"r²SCAN": "0.233 0.100 -0.006", "LAK": "0.239 0.097 -0.011", "HSE06": "0.266 0.095 -0.001"}, "isotropic_coupling_MHz": {"r²SCAN": 7469, "LAK": 7622, "HSE06": 7642}, "principal_values_MHz": {"r²SCAN": [7371, 7373, 7664], "LAK": [7520, 7523, 7825], "HSE06": [7541, 7543, 7843]}}, {"nucleus": "¹⁷O of atom 127", "neighbours_(and_how_many_O_each_metal_has)": "Ga at 1.83 Å (4 O), Zn at 1.96 Å (4 O), In at 2.18 Å (3 O)", "from_the_defect_Å": 3.1, "in_the_perfect_film": "Ga at 1.83 Å (4 O), Zn at 1.97 Å (4 O), In at 2.10 Å (4 O)", "moved_from_there_Å": 0.08, "spin_in_s,_p_and_d": {"r²SCAN": "0.009 0.062 0.000", "LAK": "0.008 0.063 0.000", "HSE06": "0.009 0.062 0.000"}, "isotropic_coupling_MHz": {"r²SCAN": -77, "LAK": -78, "HSE06": -81}, "principal_values_MHz": {"r²SCAN": [-65, -65, -101], "LAK": [-66, -67, -100], "HSE06": [-68, -69, -106]}}, {"nucleus": "¹⁷O of atom 115", "neighbours_(and_how_many_O_each_metal_has)": "In at 2.05 Å (3 O), In at 2.05 Å (5 O), In at 2.08 Å (4 O)", "from_the_defect_Å": 4.12, "in_the_perfect_film": "In at 2.02 Å (4 O), In at 2.07 Å (5 O), In at 2.12 Å (4 O)", "moved_from_there_Å": 0.24, "spin_in_s,_p_and_d": {"r²SCAN": "0.007 0.063 0.000", "LAK": "0.006 0.066 0.000", "HSE06": "0.007 0.060 0.000"}, "isotropic_coupling_MHz": {"r²SCAN": -57.7, "LAK": -58.5, "HSE06": -59.4}, "principal_values_MHz": {"r²SCAN": [-44.9, -45.4, -83.0], "LAK": [-46.4, -46.6, -82.6], "HSE06": [-46.8, -47.3, -84.2]}}, {"nucleus": "⁶⁹Ga of atom 28", "neighbours": "O at 1.81, 1.86, 1.87 and 1.89 Å; nearest metal Zn at 2.94 Å", "from_the_defect_Å": 4.55, "in_the_perfect_film": "O at 1.82, 1.83, 1.86 and 1.87 Å; nearest metal Zn at 3.05 Å", "moved_from_there_Å": 0.07, "spin_in_s,_p_and_d": {"r²SCAN": "0.004 0.005 0.001", "LAK": "0.004 0.005 0.001", "HSE06": "0.004 0.006 0.001"}, "isotropic_coupling_MHz": {"r²SCAN": 84.5, "LAK": 78.2, "HSE06": 77.9}, "principal_values_MHz": {"r²SCAN": [80.2, 80.6, 92.8], "LAK": [73.7, 74.1, 86.9], "HSE06": [73.6, 73.9, 86.3]}}, {"nucleus": "¹¹⁵In of atom 13", "neighbours": "O at 1.99, 2.15, 2.16 and 2.26 Å; H at 1.84 Å; nearest metal Ga at 3.01 Å", "from_the_defect_Å": 1.84, "in_the_perfect_film": "O at 1.99, 2.09, 2.15, 2.21 and 2.37 Å; nearest metal Ga at 3.12 Å", "moved_from_there_Å": 0.4, "spin_in_s,_p_and_d": {"r²SCAN": "0.004 0.004 0.002", "LAK": "0.004 0.004 0.002", "HSE06": "0.004 0.003 0.002"}, "isotropic_coupling_MHz": {"r²SCAN": 121, "LAK": 112, "HSE06": 112}, "principal_values_MHz": {"r²SCAN": [115, 116, 133], "LAK": [105, 107, 124], "HSE06": [106, 107, 123]}}, {"nucleus": "⁶⁷Zn of atom 50", "neighbours": "O at 1.96, 2.00, 2.01 and 2.02 Å; nearest metal Zn at 2.87 Å", "from_the_defect_Å": 3.45, "in_the_perfect_film": "O at 1.97, 1.98, 2.00 and 2.04 Å; nearest metal Zn at 2.84 Å", "moved_from_there_Å": 0.09, "spin_in_s,_p_and_d": {"r²SCAN": "0.002 0.002 0.001", "LAK": "0.002 0.002 0.001", "HSE06": "0.002 0.002 0.001"}, "isotropic_coupling_MHz": {"r²SCAN": 10.5, "LAK": 9.4, "HSE06": 9.7}, "principal_values_MHz": {"r²SCAN": [9.8, 10.0, 11.8], "LAK": [8.7, 8.8, 10.7], "HSE06": [9.0, 9.2, 10.8]}}], "ESR_pattern's_standard_deviation_mT": {"whole": {"r²SCAN": 766.7, "LAK": 782.4, "HSE06": 784.4}, "without_the_nucleus_that_adds_most": {"r²SCAN": 13.5, "LAK": 12.3, "HSE06": 12.4}}, "run_times": ["r²SCAN single point with spin, and hyperfine couplings, in VASP (168 atoms): 1,828 s on 16 vCPUs (Intel Xeon).", "LAK single point with spin, and hyperfine couplings, in VASP (168 atoms): 3,370 s on 16 vCPUs (AMD EPYC).", "HSE06 single point with spin, and hyperfine couplings, in VASP (168 atoms): 3,700 s on 32 vCPUs (AMD EPYC)."]}